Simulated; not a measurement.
{"formula": "BaCuIO6", "space_group": "P312", "property": "refractive index and optical absorption", "method": {"name": "r²SCAN by independent particles, moved to HSE06's gap, without excitons, local fields, phonons or spin–orbit coupling", "program": "dft", "known_error": "We have no test on magnets, and in our tests on 54 other crystals with direct gaps over 1.2 eV, it missed the refractive index measured below the gap by 3% on average."}, "notes": ["The onsets share the error of HSE06's gap. In our tests on nine magnetic oxides of copper, HSE06's gap was always wider than the measured one, by 1.4 eV on average.", "The remaining notes are on the crystal's structure and ground state.", "r²SCAN can choose the wrong magnetic order, or give one to a crystal that really has none."], "caution": "Some of these results are doubtful; see the notes after them.", "values": {"refractive_index_at_long_wavelengths": 2.01, "electronic_permittivity": 4.05, "refractive_index_at_589_nm": 2.14, "refractive_index_at_589_nm_by_polarisation": {"across c": 2.23, "along c": 1.96}, "birefringence_at_long_wavelengths": 0.179, "birefringence_at_589_nm": 0.272, "abbe_number": 7.9, "onset_of_direct_absorption_at_1_per_μm_eV": 2.87, "onset_above_band_gap_eV": 0.04, "onset_of_direct_absorption_at_10_per_μm_eV": 3.02, "direct_absorption_at_589_nm_per_μm": 0, "efficiency_of_an_ideal_solar_cell_0.5_μm_thick_by_direct_absorption_percent": 5.4}, "structure": {"cell": {"a": 5.156, "c": 5.801}, "sites": [["Ba", "1a", 0, 0, 0], ["Cu", "1d", "1/3", "2/3", 0.5], ["I", "1f", "2/3", "1/3", 0.5], ["O", "6l", 0.3898, 0.0154, 0.6866]], "relaxed_in": "r²SCAN", "starting_structure": "a calculated one from the Alexandria database"}, "ground_state": {"method": "r²SCAN", "program": "dft", "energy_above_hull_meV_per_atom": 0, "magnetic_order": "antiferromagnetic"}, "notes_on_the_results": {"notes": ["Every transition is moved up by 1.46 eV, which makes the least direct gap 2.87 eV, as in HSE06. The band gap in HSE06 is 2.83 eV, and without phonons nothing is absorbed between the two.", "The transition across r²SCAN's least direct gap is forbidden or nearly so: its Kane energy 2|p|²/m is under 0.01 eV. No transition at that point up to 3.0 eV higher has a mean Kane energy of 1 eV.", "The polarisations' onsets lie close together: their spread, from where one reaches 1 per μm to where all do, is 0.02 eV.", "Up to 10 eV, the mean ε₂, smoothed by 0.1 eV, has peaks of 1.2 at 3.0 eV, 7.8 at 3.7 eV and 2.1 at 5.9 eV.", "Sunlight (AM1.5G) offers 2.9 mA/cm² above the band gap of 2.83 eV, of which a film 500 nm thick on a mirror, with no reflection at its front, absorbs 2.3. With only the radiative loss of a perfect absorber with that gap, a film's efficiency would be 5.4%. That is as uncertain as the absorption near the edge.", "The shift exceeds the gap that it corrects, so the strength of the absorption near the edge is uncertain. Where that absorption is strong, the index is uncertain too, even at long wavelengths. In a magnet one shift for all transitions is crude, and those within an ion's own shell, which colour many such crystals, are missing. If p, d or f levels of I form a band edge, spin–orbit coupling mixes them, which can brighten a weak or forbidden transition, though not one that parity forbids.", "The order of its spins splits polarisations that the given structure makes alike, so the spread of the onsets is unsure, and the birefringence may owe something to that order.", "The remaining notes are on the crystal's structure and ground state.", "Without a U, the gap in r²SCAN of a compound with moments on an open d shell can be several times too narrow."]}, "run_times": {"this_property": ["HSE06 single point with band energies (18 atoms, 32 k-points, bands at 2 k-points, spin-polarised): 83 s on 16 vCPUs (Intel Xeon).", "r²SCAN single point with independent-particle optics (18 atoms, 256 k-points, 149 bands, k·p interpolation between the k-points, spin-polarised): 82 s on 16 vCPUs (AMD EPYC).", "r²SCAN single point with independent-particle optics (18 atoms, 256 k-points, 1 k-point for the optics, 34 empty bands, spin-polarised): 75 s on 16 vCPUs (Intel Xeon).", "Together these used 64 vCPU-minutes."]}}